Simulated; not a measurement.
{"formula": "Ba2SmOsO6", "space_group": "Fm-3m", "property": "refractive index and optical absorption", "method": {"name": "r²SCAN by independent particles, moved to HSE06's gap, without excitons, local fields, phonons or spin–orbit coupling", "program": "our DFT code", "known_error": "We have no test on magnets or with 4f electrons held in the core, and in our tests on 54 other crystals with direct gaps over 1.2 eV, it missed the refractive index measured below the gap by 3% on average."}, "notes": ["Spin–orbit coupling, which is left out, may change the gap and this spectrum.", "Spin–orbit coupling, which is left out, may lower the onsets.", "The onsets share the error of HSE06's gap. In our one test on a magnet of a 4d or 5d metal HSE06's gap was about 2 eV wider than the measured one, and in 44 magnetic insulators of 3d metals it missed by 0.7 eV on average.", "The remaining notes are on the crystal's structure and ground state.", "Sm is calculated as trivalent, with its 4f electrons held in the core, so their moment and levels are left out. Its PAW file is pslibrary's, regenerated with an added f projector that was set by agreement with VASP.", "The ground state's values with spin–orbit coupling are our DFT code's without it, plus the changes that VASP finds in r²SCAN, since our DFT code can't add it with our PAW files that hold 4f electrons in the core.", "The magnetic orders were compared without spin–orbit coupling, which is strong on Os, and can change which is lowest.", "r²SCAN can choose the wrong magnetic order, or give one to a crystal that really has none."], "caution": "Some of these results are doubtful; see the notes after them.", "values": {"refractive_index_at_long_wavelengths": 2.21, "electronic_permittivity": 4.9, "refractive_index_at_589_nm": 2.37, "abbe_number": null, "onset_of_direct_absorption_at_1_per_μm_eV": 2.79, "onset_above_band_gap_eV": 0.91, "onset_of_direct_absorption_at_10_per_μm_eV": 2.89, "direct_absorption_at_589_nm_per_μm": 0, "efficiency_of_an_ideal_solar_cell_0.5_μm_thick_by_direct_absorption_percent": 6.1}, "structure": {"cell": {"a": 8.473}, "sites": [["Ba", "8c", 0.25, 0.25, 0.25], ["Sm", "4a", 0, 0, 0], ["Os", "4b", 0.5, 0.5, 0.5], ["O", "24e", 0.2685, 0, 0]], "relaxed_in": "r²SCAN", "starting_structure": "a calculated one from the Materials Project"}, "ground_state": {"method": "r²SCAN", "program": "our DFT code", "energy_above_hull_meV_per_atom": 0, "magnetic_order_without_4f_moments": "antiferromagnetic"}, "notes_on_the_results": {"notes": ["Every transition is moved up by 1.16 eV, which makes the least direct gap 2.14 eV, as in HSE06. The band gap in HSE06 is 1.88 eV, and without phonons nothing is absorbed between the two.", "The transition across r²SCAN's least direct gap is weak: its Kane energy 2|p|²/m is 0.04 eV, as a mean over polarisations. That is summed over the 2 transitions within about 0.03 eV of the lowest. The first transition at that point whose mean Kane energy is 1 eV or more lies 2.71 eV higher.", "Direct absorption that is under 1 per μm, but can still matter in a thick piece, begins at the least direct gap of 2.14 eV.", "The polarisations' onsets lie close together: their spread, from where one reaches 1 per μm to where all do, is 0.07 eV.", "Up to 9 eV, the mean ε₂, smoothed, has peaks of 6.7 at 3.0 eV, 6.6 at 5.3 eV, 2.3 at 6.3 eV and 8.4 at 8.1 eV.", "The mean index rises by 0.2249 from 656 to 486 nm, for an Abbe number of 6.1, which doesn't count, since the crystal absorbs at or near those wavelengths.", "Sunlight (AM1.5G) offers 17.4 mA/cm² above the band gap of 1.88 eV, of which a film 500 nm thick on a mirror, with no reflection at its front, absorbs 4.3 by direct transitions. With only the radiative loss of a perfect absorber with that gap, a film's efficiency would be 6.1%. That is as uncertain as the absorption near the edge.", "The shift exceeds the gap that it corrects, so the strength of the absorption near the edge is uncertain. Where that absorption is strong, the index is uncertain too, even at long wavelengths. In a magnet one shift for all transitions is crude, and those within an ion's own shell, which colour many such crystals, are missing. Its magnetic order, with its orbitals, has less symmetry than the given structure, and so adds to any difference between polarisations. Domains, or warmth, would average that part out. If p, d or f levels of Os form a band edge, spin–orbit coupling mixes them, which can brighten a weak or forbidden transition, though not one that parity forbids. The 4f electrons of Sm are held in the core, so every transition from or to them is missing, and the real crystal can absorb light below these onsets.", "The order of its spins splits polarisations that the given structure makes alike, so the spread of the onsets is unsure, and the birefringence may owe something to that order.", "The remaining notes are on the crystal's structure and ground state.", "Without a U, the gap in r²SCAN of a compound with moments on an open d shell can be several times too narrow."]}, "run_times": {"this_property": ["Our DFT code, HSE06 single point (20 atoms, 32 k-points, spin-polarised): 94 s on 16 vCPUs (AMD EPYC).", "Our DFT code, r²SCAN single point with independent-particle optics, 2 runs (20 atoms, 150 k-points, spin-polarised): 20 s (1 k-point for the optics, 67 empty bands) and 12 min (104 empty bands) on 16 vCPUs (AMD EPYC).", "Together these used 3.7 vCPU-hours."]}}